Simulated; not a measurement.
{"film": "amorphous SiBCN with 8% H", "guest": "Sn", "method": "Plane-wave PAW DFT in our DFT code, at Γ, in fixed periodic cells with one added atom of the guest. Many starts were proposed by a learned potential, and r²SCAN found every structure here, with a cutoff of 330 eV, coarse grids and a held total spin. Energies are single points at those structures, with a free spin and the program's search for lower electronic states, in r²SCAN, r²SCAN+rVV10 and PBEsol at 570 eV, and in HSE06 and DD-PBE0 at 510 eV. (The cutoffs are smooth, and the program's warnings quote their upper ends, 10% higher.) Another method may prefer another site, spin or path than r²SCAN's. DD-PBE0 is PBE0 with 1/ε∞ of exact exchange, here 0.27. A full shell with a wide gap was tested for a magnetic state only in r²SCAN. There is no spin–orbit coupling, and no thermal or zero-point term. A cell's highest filled and lowest empty Kohn–Sham levels are given where they lie at the guest, shifted for its images, which can put them outside the gap.", "cells": "The film is modelled by 5 periodic cells, with no surface, which were chosen from 12 for a low energy and a wide gap. Each was built from chosen groups, with no dangling bond, by Wooten, Winer and Weaire's bond switching on our own rough springs, at a chosen 2.3 g/cm³, so its chemistry is assumed, and a deposited film has more defects. The learned potential PET-MAD-S 1.6 then relaxed each, with or without a brief anneal, and kept whichever of 20 or more local disturbances lowered it, and r²SCAN+rVV10 relaxed it to zero stress. This record uses 3 of them. Once relaxed, the first has a threefold Si, a twofold B and two threefold C, and the second a twofold N.", "check_against_measurements": "We found no measured energy of solution or charge level to check these against. Ten ions' bonds in silica, two silicate glasses and As₂Se₃ were a mean of 3.7% from those in X-ray absorption, and mostly too long, which missed our mark of 3%. The measured ions have compensating charges nearby, which these lack, and six are in a glass of another composition.", "known_errors": "Cells scatter by a median 0.14 eV, and in 10 trials another seed's first search moved the stablest energy by a mean of 0.15 eV (each about 6% of a typical one), and at worst by 0.65 eV. In cells four times as large, 9 energies at charge +1 moved by a mean of 0.02 eV (about 1%), 16 at +2 by 0.10 eV (2%), and 10 at higher charges by 0.25 eV (5%), and at worst by 0.53 eV. About a tenth of charged sites have a potential that is centred away from the guest, and can be further off. VASP's r²SCAN, at the same structures, differed from 21 energies of solution by a mean of 0.04 eV (1.5%). A search twice as hard found a site over 0.1 eV lower for 16 of 81 charges, and ended that much higher for 3. Real films have rarer and deeper sites, and other defects, than a few small cells do, and their density may differ.", "film_alone": {"atoms_in_a_cell": {"Si": 28, "B": 24, "N": 54, "C": 8, "H": 10}, "density_g_per_cm3": 2.4, "r²SCAN_permittivity_at_Γ_as_a_median_of_three_cells": {"static": 6.78, "optical": 3.76}, "gap_at_Γ_eV": {"r²SCAN": 2.57, "r²SCAN+rVV10": 2.55, "PBEsol": 2.1, "HSE06": 3.32, "DD-PBE0": 4.23}, "flaws_summed_over_these_cells": {"Si with 3 bonds": 1, "Si with 5 bonds": 1, "B with 2 bonds": 1, "N with 4 bonds": 4, "C with 3 bonds": 2, "N with 2 bonds": 1, "B with 4 bonds": 2}}, "definitions": "An energy of solution is that of moving one atom from its own crystal (white (β) Sn, relaxed in each semilocal method on a dense mesh), or from the vacuum, to the lowest site found in a cell. Any electrons go to or from the middle of that method's gap. A real contact sets another Fermi level, and each eV higher adds the charge × 1 eV, so a negative energy needn't mean that the metal dissolves. A charge is the whole cell's, and needn't be the guest's oxidation state. Its images are corrected by Kumagai and Oba's scheme. Charges from 0 to +4 were tried. A learned potential relaxed over 100 starts in a cell, in its voids and its bonds, and at each charge r²SCAN relaxed the lowest few and some others. In cell 2 r²SCAN also started from low sites found there for Pb. The guest replaces no atom, so a slow reaction with the film could end lower. A charge has values only if r²SCAN leaves no loose electron, hole or spin in the film in at least half of the cells, though the film's own bonds may take up or give a pair of electrons. A level under 0 or over the gap lies in a band. Two of the film's atoms count as bonded up to 0.33 Å over their covalent radii's sum, unless both are Si, Ge, B or P and they share two or more N, O or C neighbours. A bond is listed as broken or made only if their distance also changes by over 0.5 Å, and a metal's contacts with metals, Si or Ge aren't listed.", "stablest_charge_at_mid-gap": {"r²SCAN": "0", "r²SCAN+rVV10": "0", "PBEsol": "0", "HSE06": "0", "DD-PBE0": "0"}, "its_mean_energy_of_solution_eV": {"from_its_crystal": {"r²SCAN": -0.41, "r²SCAN+rVV10": -0.59, "PBEsol": -0.07}, "from_the_free_atom": {"r²SCAN": -3.54, "r²SCAN+rVV10": -3.98, "PBEsol": -3.64, "HSE06": -3.06, "DD-PBE0": -3.04}}, "references'_moments_μB": {"the_free_atom": 2.0}, "mean_charge_levels_over_the_valence_edge_eV": {"r²SCAN": {"+4/+2": -0.7, "+2/0": 0.46}, "r²SCAN+rVV10": {"+4/+2": -0.68, "+2/0": 0.45}, "PBEsol": {"+4/+2": -0.38, "+2/0": 0.27}, "HSE06": {"+4/+2": 0.01, "+2/0": 1.0}, "DD-PBE0": {"+4/+2": 0.47, "+2/0": 1.47}}, "methods_agree_on": {"the_stablest_charge": true, "the_sign_from_its_crystal": true, "the_sign_from_the_free_atom": true}, "by_charge": {"0": {"mean_from_its_crystal_eV": {"r²SCAN": -0.41, "r²SCAN+rVV10": -0.59, "PBEsol": -0.07}, "mean_from_the_free_atom_eV": {"r²SCAN": -3.54, "r²SCAN+rVV10": -3.98, "PBEsol": -3.64, "HSE06": -3.06, "DD-PBE0": -3.04}, "r²SCAN_lowest_sites": {"cell 1": {"from_its_crystal_eV": 0.6, "film's_bonds_changed": {"broken": {"Si–N": 2}, "made": {"Si–Si": 1, "B–N": 2}}, "neighbours_Å": "N 2.19, N 2.31, N 2.38", "guest's_Bader_charge_e": 1.24, "cell's_moment_μB": 0, "atoms_within_3.6_Å_of_the_guest_xyz": "N -1.77 -0.86 0.96; N 0.39 -0.58 2.20; N -0.48 2.00 1.21; H 0.28 1.75 1.86; B -1.25 -0.46 2.44; N -2.48 -0.23 -1.46; B 1.75 -0.11 2.40; Si -3.10 -0.12 0.17; H 2.82 -0.58 -1.31; Si -1.94 -2.61 0.56; B -1.60 2.12 2.20; H 2.55 -1.83 1.52; Si 0.19 3.48 0.48; N -0.44 -3.38 0.90; N -1.83 0.87 2.92"}, "cell 2": {"from_its_crystal_eV": -1.74, "film's_bonds_changed": {"broken": {"Si–N": 9, "Si–C": 1, "B–N": 3, "B–C": 1}, "made": {"Si–N": 8, "Si–B": 1, "B–N": 2}}, "neighbours_Å": "N 2.11, N 2.54", "guest's_Bader_charge_e": 1.23, "cell's_moment_μB": 0, "atoms_within_3.6_Å_of_the_guest_xyz": "N -0.40 0.03 2.07; N 1.45 2.07 -0.20; N -0.81 2.05 -1.72; N -2.14 -1.73 0.80; H -2.78 -1.17 0.25; N 2.81 -0.42 -1.05; H 2.07 -1.60 1.55; N 1.52 0.67 -2.60; Si -1.62 -1.18 2.38; B 2.03 -0.66 -2.27; Si 2.52 1.33 -1.32; H 1.57 2.14 1.71; Si -0.03 1.08 -3.05; Si 0.38 3.20 -0.88; Si 0.46 0.87 3.32; N 2.54 -2.30 0.99"}, "cell 3": {"from_its_crystal_eV": -0.09, "film's_bonds_changed": {"broken": {"Si–N": 1, "N–H": 1}, "made": {"Si–H": 1}}, "neighbours_Å": "N 2.13, N 2.43", "guest's_Bader_charge_e": 1.26, "cell's_moment_μB": 0, "atoms_within_3.6_Å_of_the_guest_xyz": "N 1.47 1.37 0.70; N -1.39 0.14 1.98; N 2.35 -1.22 0.55; H -1.01 -0.70 2.42; N -2.65 -1.02 -0.19; Si 2.93 0.58 0.39; B -2.00 -2.21 -0.58; B -2.79 -0.39 1.31; N -1.18 -2.88 0.42; H -1.97 2.69 0.79; Si 1.26 2.73 1.67; B 2.11 -2.27 1.63; B 0.11 -3.53 0.20"}}}, "+2": {"mean_from_its_crystal_eV": {"r²SCAN+rVV10": 1.05, "PBEsol": 1.49}, "mean_from_the_free_atom_eV": {"r²SCAN+rVV10": -2.34, "PBEsol": -2.07, "HSE06": -1.73, "DD-PBE0": -1.75}, "r²SCAN_lowest_sites": {"cell 1": {"charge_correction_in_that_eV": 0.8, "film's_bonds_changed": {"broken": {"B–N": 1}, "made": {"B–N": 2}}, "neighbours_Å": "N 2.11, N 2.35, N 2.61", "guest's_Bader_charge_e": 1.27, "cell's_moment_μB": 0}, "cell 2": {"from_its_crystal_eV": 0.62, "charge_correction_in_that_eV": 0.64, "film's_bonds_changed": {"broken": {"Si–N": 9, "Si–C": 2, "B–N": 3, "B–C": 1}, "made": {"Si–N": 8, "Si–C": 1, "B–N": 2}}, "neighbours_Å": "N 2.10, N 2.58", "guest's_Bader_charge_e": 1.26, "cell's_moment_μB": 0, "atoms_within_3.6_Å_of_the_guest_xyz": "N -0.37 0.06 2.07; N 1.50 2.10 -0.15; N -0.76 2.07 -1.70; N -2.08 -1.71 0.83; H -2.76 -1.18 0.29; N 1.58 0.67 -2.54; H 2.11 -1.58 1.57; N 2.90 -0.39 -1.02; Si -1.58 -1.16 2.40; B 2.11 -0.63 -2.21; Si 2.56 1.36 -1.26; Si 0.04 1.10 -3.01; H 1.71 2.17 1.77; Si 0.43 3.22 -0.83; Si 0.52 0.91 3.27"}, "cell 3": {"from_its_crystal_eV": 1.39, "charge_correction_in_that_eV": 0.87, "film's_bonds_changed": {"broken": {"B–N": 1}}, "neighbours_Å": "N 2.23, N 2.23, N 2.45", "guest's_Bader_charge_e": 1.28, "cell's_moment_μB": 0, "atoms_within_3.6_Å_of_the_guest_xyz": "N -0.75 0.02 2.09; N 0.35 -1.84 1.21; N -2.20 -0.24 -1.05; B 0.08 -1.07 2.48; H 1.26 -2.30 1.21; Si -2.29 1.35 -1.81; B -3.23 -0.58 -0.07; N -1.46 2.74 -1.14; Si -2.17 0.72 2.69; Si -0.78 -3.18 1.32"}}}, "+4": {"mean_from_its_crystal_eV": {"r²SCAN": 5.2, "r²SCAN+rVV10": 4.97, "PBEsol": 4.36}, "mean_from_the_free_atom_eV": {"r²SCAN": 2.07, "r²SCAN+rVV10": 1.58, "PBEsol": 0.79, "HSE06": 1.56, "DD-PBE0": 1.55}, "r²SCAN_lowest_sites": {"cell 1": {"from_its_crystal_eV": 6.23, "charge_correction_in_that_eV": 3.16, "film's_bonds_changed": {"broken": {"B–C": 1}, "made": {"Si–C": 1, "B–N": 2, "C–N": 1}}, "neighbours_Å": "C 2.27, N 2.48, N 2.59, B 2.71", "guest's_Bader_charge_e": 1.2, "cell's_moment_μB": 0, "lowest_empty_level": {"over_the_film's_valence_edge_eV": -0.12, "share_on_the_guest": 0.51}, "atoms_within_3.6_Å_of_the_guest_xyz": "C 1.73 -1.44 0.34; N -1.76 -1.00 1.43; N 0.67 -0.08 2.50; B -2.17 1.28 -0.99; Si -0.51 -1.41 2.61; H -2.13 -1.87 1.05; B 2.67 -1.17 -0.86; Si 2.32 -0.54 1.90; N 2.34 1.56 -1.69; N -3.23 1.01 0.05; N -2.21 1.09 -2.39; N 3.01 0.99 1.35; Si -3.01 0.23 1.66; N 2.43 -1.17 -2.27; C -2.62 2.43 -0.02"}, "cell 2": {"from_its_crystal_eV": 4.03, "charge_correction_in_that_eV": 3.14, "film's_bonds_changed": {"broken": {"Si–C": 1, "B–C": 1, "B–N": 1}, "made": {"B–N": 3, "C–N": 1}}, "neighbours_Å": "N 2.37, N 2.46, N 2.67", "guest's_Bader_charge_e": 1.33, "cell's_moment_μB": 0, "atoms_within_3.6_Å_of_the_guest_xyz": "N -1.75 1.51 0.49; N 1.26 1.50 1.49; N 0.06 0.17 -2.66; H -1.59 2.19 -0.25; N 1.15 -2.06 -1.51; N 2.56 1.10 -0.59; B 0.68 2.79 1.02; B 2.59 1.44 0.82; N 0.99 -2.36 1.71; H -0.76 0.68 -2.99; Si -0.11 -1.62 -2.73; N -2.39 -2.21 0.35; B -1.60 2.22 1.81; Si 1.27 -3.05 0.02; N 0.12 -0.58 3.25; B 2.41 -1.38 -1.86; Si 1.30 0.71 3.05; Si -3.37 0.85 0.27; B 0.20 -2.01 2.92; Si -2.93 -1.69 -1.22"}, "cell 3": {"from_its_crystal_eV": 5.33, "charge_correction_in_that_eV": 3.58, "film's_bonds_changed": {"broken": {"Si–N": 1, "B–C": 1, "B–N": 1}, "made": {"Si–N": 1, "B–N": 1, "C–N": 1}}, "neighbours_Å": "N 2.13, N 2.42", "guest's_Bader_charge_e": 1.3, "cell's_moment_μB": 0, "lowest_empty_level": {"over_the_film's_valence_edge_eV": -0.48, "share_on_the_guest": 0.58}}}}}, "charges_with_no_value": {"+1": "In r²SCAN an electron lies in the film, away from the guest, in most or all of the cells.", "+3": "In r²SCAN a hole lies in the film, or in a new bond between its anions, in most or all of the cells."}, "doubts": ["Some of these results are doubtful; see the notes after them."], "notes_on_the_results": {"doubts": ["No lower charge than the stablest was tried.", "At charge 0 in cell 1, the guest binds to or undoes a flaw of the cell's own (B with 2 bonds, N with 4 bonds), which may hold some of the charge, and may be rarer in a real film.", "At charge 0 in cell 2, the film ends 2.77 eV lower in r²SCAN once the guest is taken out again, and that gain isn't counted.", "At charge 0 in cell 3, the guest binds to or undoes a flaw of the cell's own (N with 4 bonds), which may hold some of the charge, and may be rarer in a real film.", "At charge 0, the cells' sites rank quite differently in PBEsol, HSE06 and DD-PBE0 than in r²SCAN, so the mean there is probably too high, and its levels unsure.", "At charge +2 in cell 2, the film ends 3.14 eV lower in r²SCAN once the guest is taken out again, and that gain isn't counted.", "At charge +2 in cell 3, the guest binds to or undoes a flaw of the cell's own (B with 4 bonds), which may hold some of the charge, and may be rarer in a real film.", "At charge +2, the cells' sites rank quite differently in PBEsol, HSE06 and DD-PBE0 than in r²SCAN, so the mean there is probably too high, and its levels unsure.", "At charge +4 in cell 1, the guest binds to or undoes a flaw of the cell's own (B with 2 bonds, C with 3 bonds, Si with 3 bonds), which may hold some of the charge, and may be rarer in a real film.", "At charge +4 in cell 2, the guest binds to or undoes a flaw of the cell's own (N with 2 bonds), which may hold some of the charge, and may be rarer in a real film.", "At charge +4 in cell 2, a site that was lower only by the film's own settling was passed over.", "At charge +4 in cell 2, the film ends 0.76 eV lower in r²SCAN once the guest is taken out again, and that gain isn't counted.", "At charge +4 in cell 3, the guest binds to or undoes a flaw of the cell's own (B with 4 bonds), which may hold some of the charge, and may be rarer in a real film."]}, "run_times": ["the guest's starting places, by geometry alone, 3 runs: 18 to 40 s each on 4 vCPUs (Intel Xeon).", "relaxations with a learned potential, and not DFT, 30 runs (125 atoms): 5 to 37 s each on one shared H100.", "relaxations at each charge, in r²SCAN at the searches' cutoff, in our DFT code, 3 runs (125 atoms): 1,775 to 2,966 s each on 8 vCPUs (AMD EPYC 9755, Intel Xeon).", "relaxations at each charge, in r²SCAN at the searches' cutoff, in our DFT code, 6 runs (125 atoms): 70 to 808 s each on 4 vCPUs (AMD EPYC 9755, Intel Xeon).", "single points in r²SCAN, then r²SCAN+rVV10, then PBEsol, with the search for lower states, in our DFT code, 12 runs (124 to 125 atoms): 41 to 341 s each on 8 vCPUs (AMD EPYC, AMD EPYC 9755, Intel Xeon).", "single points in HSE06, then DD-PBE0, with the search for lower states, in our DFT code, 3 runs (124 atoms): 13 to 15 s each on one H200.", "relaxations of the film with the guest taken out, in r²SCAN at the searches' cutoff, in our DFT code, 9 runs (124 atoms): 94 to 1,272 s each on 4 vCPUs (AMD EPYC 9755, Intel Xeon).", "single points in r²SCAN, with the search for lower states, in our DFT code, 9 runs (124 atoms): 38 to 276 s each on 8 vCPUs (AMD EPYC 9755, Intel Xeon).", "single points in HSE06, then DD-PBE0, with the search for lower states, in our DFT code, 9 runs (125 atoms): 14 to 47 s each on one H100.", "the free atom in r²SCAN, in our DFT code (1 atoms): 185 s on 8 vCPUs (AMD EPYC).", "the free atom in r²SCAN+rVV10, in our DFT code (1 atoms): 380 s on 8 vCPUs (AMD EPYC).", "the free atom in PBEsol, in our DFT code (1 atoms): 100 s on 8 vCPUs (AMD EPYC).", "the free atom in HSE06, in our DFT code (1 atoms): 107 s on 8 vCPUs (AMD EPYC).", "the free atom in DD-PBE0, in our DFT code (1 atoms): 73 s on 8 vCPUs (AMD EPYC).", "the guest's own crystal, relaxed in r²SCAN, in our DFT code (4 atoms): 27 s on 8 vCPUs (AMD EPYC).", "the guest's own crystal, relaxed in r²SCAN+rVV10, in our DFT code (4 atoms): 42 s on 8 vCPUs (AMD EPYC).", "the guest's own crystal, relaxed in PBEsol, in our DFT code (4 atoms): 17 s on 8 vCPUs (AMD EPYC)."]}